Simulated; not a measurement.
{"formula": "PdSnSe3", "space_group": "C2/m", "property": "band gap under pressure", "method": {"name": "r²SCAN+rVV10, from cells of slightly less and more volume with the shape and atoms relaxed, at 0 K", "program": "dft", "known_error": "In our tests of r²SCAN on nine mostly stiff crystals without moments, the gap's dE/d ln V was on average 1.0 eV from the measured one and its dE/dP 7 meV per GPa, though a soft crystal's error per GPa can be many times that."}, "notes": ["Its molecules, chains or layers are only weakly bound to one another, so the modulus, and any slope per GPa, is rough.", "The slopes leave out spin–orbit coupling, which can change them."], "caution": "Some of these results are doubtful; see the notes after them.", "structure": {"cell": {"a": 15.346, "b": 3.754, "c": 9.606, "beta": 107.01}, "sites": [["Pd", "4i", 0.1212, 0, 0.4732], ["Sn", "4i", 0.4132, 0, 0.1876], ["Se", "4i", 0.1328, 0, 0.9952], ["Se", "4i", 0.3135, 0, 0.3605], ["Se", "4i", 0.4131, 0, 0.701]], "relaxed_in": "r²SCAN+rVV10", "starting_structure": "a calculated one from the Alexandria database"}, "values": {"gap_slope_with_pressure_meV_per_GPa": -131, "gap_slope_with_log_volume_eV": 3.06, "least_direct_gap_slope_with_log_volume_eV": null, "hydrostatic_bulk_modulus_GPa": 23.4}, "ground_state": {"method": "r²SCAN+rVV10", "program": "dft", "energy_above_hull_meV_per_atom": 46, "band_gap_eV": 0.81, "band_gap_with_spin_orbit_eV": 0.8, "magnetic_order": "none"}, "notes_on_the_results": {"notes": ["With 2% less and more volume (steps of 0.02 in ln V), and the shape and atoms relaxed, the pressure changes by +0.52 and −0.42 GPa, which is a bulk modulus of 23.4 GPa. Each 1% of volume changes a by 0.52%, b by 0.07% and c by 0.46%, and the angles too.", "The r²SCAN+rVV10 gap changes by −61 meV when squeezed and by +62 meV when stretched, so dE/d ln V is 3.06 eV and dE/dP is −130.9 meV per GPa.", "The least direct gap changes by −34 meV when squeezed and by +42 meV when stretched. Those make no single slope. The squeezed side alone gives a dE/d ln V of 1.70 eV and the stretched side 2.10, and neither counts as a result.", "The remaining notes are on the crystal's structure and ground state.", "At its size, the gap in r²SCAN+rVV10 is typically 20 to 40% too narrow, by our tests, and can be under half the real one."]}, "run_times": {"this_property": ["r²SCAN+rVV10 relaxation in a fixed cell, 9 runs (10 atoms, 144 k-points): from 20 s (4 steps) to 44 s (7 steps) on 16 vCPUs (AMD EPYC), summing to 4.3 min.", "r²SCAN+rVV10 single point with band energies, 3 runs (10 atoms, 96 k-points, bands at 63 k-points): 10 to 11 s each on 16 vCPUs (AMD EPYC), summing to 31 s.", "Together these used 77 vCPU-minutes."]}}